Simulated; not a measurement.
{"formula": "Sc4Ru2CuZn", "space_group": "R-3m", "property": "electric field gradients and quadrupole couplings", "method": {"name": "r²SCAN", "program": "dft", "known_error": "In our tests on 74 crystals, 83 quadrupole couplings of various elements lay typically 10% from the measured ones, and within 25% four times in five, though small ones can be far off."}, "notes": ["The gradients are for atoms at rest. Vzz is the tensor's principal value of largest size. A coupling is the size of eQVzz/h, for the isotope's tabulated quadrupole moment Q (Stone, IAEA, INDC(NDS)-0833, 2021). A site's number counts its element's sites in the structure's order."], "caution": "Some of these results are doubtful; see the notes after them.", "values": {"sites": {"Sc1": {"Vzz_1e21_V_per_m2": -0.17, "asymmetry": 0.0, "isotope": "45Sc", "quadrupole_coupling_size_MHz": 0.929, "highest_NQR_line_MHz": 0.199}, "Sc2": {"Vzz_1e21_V_per_m2": 0.14, "asymmetry": 0.0, "isotope": "45Sc", "quadrupole_coupling_size_MHz": 0.763, "highest_NQR_line_MHz": 0.164}, "Ru": {"Vzz_1e21_V_per_m2": -0.26, "asymmetry": 0.0, "isotope": "101Ru", "quadrupole_coupling_size_MHz": 2.85, "highest_NQR_line_MHz": 0.855}, "Cu": {"Vzz_1e21_V_per_m2": 0.11, "asymmetry": 0.0, "Vzz_axis": "along c (towards a neighbouring Sc)", "isotope": "63Cu", "quadrupole_coupling_size_MHz": 0.598, "highest_NQR_line_MHz": 0.299}, "Zn": {"Vzz_1e21_V_per_m2": -0.17, "asymmetry": 0.0, "isotope": "67Zn", "quadrupole_coupling_size_MHz": 0.495, "highest_NQR_line_MHz": 0.148}}}, "structure": {"cell": {"a": 4.568, "c": 22.398}, "sites": [["Sc", "6c", 0, 0, 0.1234], ["Sc", "6c", 0, 0, 0.3736], ["Ru", "6c", 0, 0, 0.2495], ["Cu", "3a", 0, 0, 0], ["Zn", "3b", 0, 0, 0.5]], "relaxed_in": "r²SCAN", "starting_structure": "a calculated one from the Alexandria database"}, "ground_state": {"method": "r²SCAN", "program": "dft", "energy_above_hull_meV_per_atom": 31, "magnetic_order": "none"}, "notes_on_the_results": {"notes": ["At Cu, a coarser mesh of k-points changes the gradient by 18%.", "By Löwdin's projections, Cu's d orbitals hold 9.69 electrons, and dxy + dx²−y² − (dxz + dyz)/2 − dz² is 0.00, with z along the axis of Vzz. These counts move charge from anions to cations, so they compare only between sites with like neighbours, and to about 0.03 electron. A positive imbalance makes Vzz more positive, but uneven p orbitals, which aren't counted, often outweigh it.", "At Sc1, Sc2, Ru and Zn, a coarser mesh of k-points may change the gradient by up to a quarter, or by 0.04 × 10²¹ V/m² where it is small."]}, "run_times": {"this_property": ["r²SCAN single point with electric field gradients (8 atoms, 2,916 k-points): 17 s on 16 vCPUs (AMD EPYC).", "r²SCAN single point with electric field gradients (8 atoms, 1,372 k-points): 22 s on 4 vCPUs (AMD EPYC).", "r²SCAN single point (8 atoms, 864 k-points): 27 s on 4 vCPUs (AMD EPYC).", "Together these used 7.8 vCPU-minutes."]}}